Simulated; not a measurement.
{"formula": "NiGaAl4", "space_group": "I4_1/amd", "property": "optical response and colour of a metal", "method": {"name": "r²SCAN", "program": "dft", "known_error": "In our tests on 21 metals, its reflectance near 633 nm missed the measured one by 4 percentage points in the median, but by 19 to 28 in copper, TiN and AuAl₂, and in an earlier test by 38 in VN."}, "notes": ["The spectrum is that of independent particles, without local fields or spin–orbit coupling. The free electrons' damping isn't calculated, but taken as 0.1 eV. The transitions between bands are smeared by 0.1 eV, and their lifetimes, which would smooth peaks and dips, are left out.", "A reflectance is a flat surface's at normal incidence, and the colour is that of its mirror reflection in daylight. They and ε are means over polarisations. The film is free-standing and has that mean ε, and the sunlight is AM1.5G. The sphere is far smaller than the wavelength, and a value for a range is a mean over photon energy.", "The lowest plasmon is taken as the first energy at which ε₁ rises through zero with an ε₂ under 2, or under 5 if that zero is sharp. The strongest peak of energy loss can lie far higher. Over 8 eV ε₁ often grazes zero, so the plasmon can be many eV wide, and another zero could have counted. Its energy hasn't been tested against measurement."], "values": {"unscreened_plasma_energy_of_free_electrons_eV": 5.71, "polarisation_of_plasmon_and_onset": "none, as they are those of the mean ε", "lowest_plasmon_eV": 15.78, "interband_onset_eV": null, "reflectance_percent": {"450 nm": 66, "550 nm": 52, "633 nm": 45, "650 nm": 43}, "permittivity_at_633_nm": {"ε1": 18, "ε2": 14}, "interband_ε2": {"0.5 eV": 42, "0.75 eV": 26, "1 eV": 9.1, "1.25 eV": 5.3, "1.5 eV": 6.5, "2 eV": 14, "3 eV": 32, "5 eV": 7.3}, "colour_CIELAB": {"L*": 77, "a*": -1, "b*": -12, "C*": 12}, "sunlight_absorbed_by_an_opaque_piece_percent": 42, "daylight_through_a_10_nm_film_percent": 17, "width_of_hyperbolic_range_eV": 0.0, "absorption_of_a_small_sphere_in_water_um2_per_um3": {"400 to 700 nm": 5.8, "700 to 1350 nm": 8.7}, "mean_interband_ε2_from_800_to_2500_nm": 16}, "structure": {"origin_choice": 2, "cell": {"a": 5.855, "c": 11.456}, "sites": [["Ni", "4a", 0, 0.75, 0.125], ["Ga", "4b", 0, 0.25, 0.375], ["Al", "16f", 0.2263, 0, 0]], "relaxed_in": "r²SCAN", "starting_structure": "a guess, made by putting other elements into another crystal's structure, and relaxing or resizing it with learned potentials"}, "ground_state": {"method": "r²SCAN", "program": "dft", "energy_above_hull_meV_per_atom": 0, "magnetic_order": "none"}, "notes_on_the_results": {"notes": ["The free electrons' plasma energy is 5.71 eV (5.7 across c and 5.8 along c). The mean ε₁ first rises through zero at 1.38 eV, but with an ε₂ of 6.7 that is too damped to count as a plasmon. The lowest zero that is sharp, or has little loss, is the plasmon at 15.78 eV.", "Up to 8 eV, the mean ε₂ of the transitions between bands has a local peak of 45 at 2.7 eV. It is already over 1 at 0.3 eV, the lowest energy that is looked at, so no onset is given. A clear window, in which it stays under 1 just above the plasmon, is looked for only where the plasmon lies under 5 eV.", "At 633 nm, depending on the polarisation, it reflects 46% across c and 43% along c, a contrast of 3 points.", "Between 0.5 and 5 eV, a small sphere of it in water absorbs with its most prominent peak at 1.32 eV, where its cross-section for each volume is 21 μm² per μm³ and ε is −3.3 + 5.7i for the polarisation that absorbs most. By 5 eV that cross-section has risen further, to 50. The sphere's plasmon needs ε₁ near −3.5 and a small ε₂."]}, "run_times": {"this_property": ["r²SCAN single point with independent-particle optics (12 atoms, 392 k-points, 196-point k-mesh for the optics, 113 bands, k·p interpolation between the k-points): 56 s on 4 vCPUs (AMD EPYC)."]}}